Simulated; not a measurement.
{"formula": "LiEuAsS3", "space_group": "P2_1/c", "property": "Bader charges", "method": {"name": "r²SCAN, with Bader's analysis of the density", "program": "our DFT code", "known_error": "In our tests on over 100 crystals, our DFT code's and VASP's mean charges of an element differed by 0.01 e in the median, and by about 0.3 e at most, in perchlorates, where our DFT code's match a calculation with all the electrons."}, "notes": ["Sites are numbered by element in the order of the structure's list, and are given only where an element's atoms differ by 0.05 e or more.", "A Bader charge is not an oxidation state: in a salt it's usually smaller, and in an alloy it also counts how the atoms share the space.", "Our own script averages the atoms' charges, and gives any maximum of the density on a bond between two like atoms of a non-metal or metalloid to those atoms.", "Electrons between the atoms, as in an electride, count as an atom's unless the density has a maximum there.", "The remaining notes are on the crystal's structure and ground state.", "r²SCAN can make the volume of a compound of divalent Eu 5% too small.", "r²SCAN can choose the wrong magnetic order in a metal."], "caution": "The crystal's structure or ground state is in some doubt; see the notes after the results.", "structure": {"cell": {"a": 5.705, "b": 13.14, "c": 7.166, "beta": 104.78}, "sites": [["Li", "4e", 0.2113, 0.2069, 0.4304], ["Eu", "4e", 0.1718, 0.5803, 0.7657], ["As", "4e", 0.3766, 0.5966, 0.3346], ["S", "4e", 0.2149, 0.1275, 0.116], ["S", "4e", 0.2428, 0.7148, 0.106], ["S", "4e", 0.3019, 0.045, 0.6433]], "relaxed_in": "r²SCAN", "starting_structure": "a measured one from the Crystallography Open Database"}, "values": {"mean_charges_e": {"Li": 0.9, "Eu": 1.54, "As": 0.76, "S": -1.07}, "charges_of_unlike_sites_e": {"S1": -1.1, "S2": -1.02, "S3": -1.08}, "mean_basin_volumes_Å3": {"Li": 4.0, "Eu": 19.6, "As": 18.9, "S": 29.1}}, "ground_state": {"method": "r²SCAN", "program": "our DFT code", "energy_above_hull_meV_per_atom": 25, "magnetic_order": "ferromagnetic", "kind_of_order_is_decided_in_this_method": false}, "notes_on_the_results": {"notes": ["The remaining notes are on the crystal's structure and ground state.", "The magnetic order is undecided, since the lowest states are too close to rank with confidence.", "r²SCAN puts europium's filled 4f states too high, which often closes a gap, and then makes its magnetic order unreliable. In that functional the crystal's electrons nearly fill whole bands, so the real one may well be a semiconductor."]}, "run_times": {"this_property": ["Our DFT code, r²SCAN single point with Bader charges (24 atoms, 192 k-points, spin-polarised): 2.1 min on 16 vCPUs (AMD EPYC)."]}}